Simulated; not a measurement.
{"material": "P4₂/mnm TiO₂(101) on Fm-3m Rh(111)", "what": "A dielectric film's permittivity, and the inverse capacitance of its ideal interface, calculated in r²SCAN+rVV10", "check_against_measurements": "The interface capacitance from this method failed its check against measurements, so it is only an ideal, abrupt interface's and shouldn't be taken for a real device's. On six measured capacitors it did worse than guessing, being about 60 m²/F too low for two of amorphous Al₂O₃, for which sapphire stood in, and from 7 too low to 9 too high for the others. The permittivities were far better than guessing, but also missed the bars that were set beforehand: the static one through a few crystals with soft modes, and the electronic one narrowly.", "cell": {"method": "Both lattices are from r²SCAN+rVV10 in VASP, and the electrode is strained to fit the film. This is the pair's smallest fit, whose faces needn't be those that would grow. The learned potential PET-MAD, with D3's dispersion, relaxed 32 placings and chose the endings and how the two lie. r²SCAN+rVV10 in our DFT code then relaxed the stack to 0.01 eV/Å, within any symmetry that it nearly had, and with the electrode's last 3 Å held where that potential left it. The DFT runs have no spin. It wasn't searched for unstable modes, and nothing tests whether the two would react.", "film": {"bulk_lattice_lengths_A": [4.587, 4.587, 2.957], "atoms": 54, "thickness_between_outer_atoms_A": 21.2, "plane_at_the_interface_before_relaxing": "2 O"}, "electrode": {"bulk_lattice_lengths_A": [3.795, 3.795, 3.795], "atoms": 20, "thickness_between_outer_atoms_A": 8.7, "plane_at_the_interface_before_relaxing": "4 Rh", "strain_in_the_plane": "+1.7% and −1.3%"}, "shortest_distance_across": "2.01 Å, from the electrode's Rh to the film's O"}, "definitions": "The permittivity is along the film's normal. For a film of thickness t, 1/C per area is t/(ε ε₀) plus this one interface's inverse capacitance, and a capacitor's other interface adds its own. t counts from where the film would begin if all its atoms had the density of its middle, and each Å by which that plane is moved into the film adds 11.29/ε m²/F. A negative value only means that the film acts thinner than t. The added oxide thickness is the same quantity in Å of SiO₂. The electrode's imperfect screening is included. A small part of that, the Fermi level's rise within its bands, was worked out from its levels outside the program. Here t counts from 1.40 Å above the electrode's highest atom. Our DFT code's own output counts t from the input's dielectric_boundary, midway between the two sides, and lacks that small part, so it prints another value.", "with_relaxed_ions": {"method": "r²SCAN+rVV10, on 6×5 k-points with 0.15 eV of Gaussian smearing. A charged sheet over the film draws in 3×10¹² electrons per cm², and the values come from a straight line through the potential's change in the film. The ions relax in its field, at 0 K, with the film free along its normal and in shear but clamped in its plane. Constant forces cancel those that the first relaxation left.", "program": "Our DFT code (PAW, 500 eV)", "known_error": "The permittivity was a median of 4% from measurements at room temperature, on 39 crystals, but four of the five measured above 30 came out 18 to 110% too high. The inverse capacitance failed its check, and in trials on about 40 stacks a thicker film, a tighter relaxation or an electrode's finer k-mesh moved it by up to 0.8 m²/F, but for one that then fell into another structure. Along one direction, this crystal's permittivity was 110% too high in a stack and 230% in the bulk.", "warnings": ["Some of these results are doubtful; see the notes after them."], "why_null": "The film is too thin or uneven for one permittivity, which varies by 22% in its middle.", "errors_from_the_lines_bend_and_any_leak_alone": {"permittivity": 70.0, "inverse_capacitance_m2_per_F": 0.09}, "static_permittivity": null, "inverse_interface_capacitance_m2_per_F": -1.0, "added_oxide_thickness_A": -0.4, "notes_on_the_results": {"warnings": ["The gate stack's results may be inaccurate because the permittivity varies by 21.6% near the middle of the film. Use a thicker film of one material.", "So high a permittivity rests on a soft mode, and is very sensitive to the lattice and the temperature."]}}, "with_frozen_ions": {"method": "r²SCAN+rVV10, on 6×5 k-points with 0.15 eV of Gaussian smearing. A charged sheet over the film draws in 3×10¹² electrons per cm², and the values come from a straight line through the potential's change in the film. The ions are frozen.", "program": "Our DFT code (PAW, 500 eV)", "known_error": "The permittivity was 5% too high on average, against 36 measured crystals. This inverse capacitance wasn't compared with measurements. A k-mesh twice as fine moved it by up to 0.3 m²/F on ten electrodes. VASP repeated it within 0.5 on five of the six stacks that had a value in both codes.", "warnings": ["Some of these results are doubtful; see the notes after them."], "errors_from_the_lines_bend_and_any_leak_alone": {"permittivity": 0.09, "inverse_capacitance_m2_per_F": 0.2}, "electronic_permittivity": 7.46, "inverse_interface_capacitance_m2_per_F": -1.5, "added_oxide_thickness_A": -0.5, "notes_on_the_results": {"warnings": ["The gate stack's results may be inaccurate because the permittivity varies by 1.1% near the middle of the film. Use a thicker film of one material."]}}, "bulk_crystal": {"method": "The dielectric response of the film's bulk crystal in r²SCAN+rVV10, along the film's normal, at 0 K and in a fixed cell", "program": "our DFT code", "known_error": "Against measurements, the electronic value was 5% too high on average (41 crystals). The static one was a median of 5% off (43), but up to 60% too high where a mode is soft, and over three times too high in rutile.", "warnings": ["Some of these results are doubtful; see the notes after them."], "pressure_at_this_lattice_GPa": -1.0, "static_permittivity": 476.0, "electronic_permittivity": 7.46, "notes_on_the_results": {"warnings": ["The static dielectric tensor may be off by 0.2% because a polar mode is soft. Rerun with .accuracy('high') and without any SCF tolerance, then compare the two tensors."]}}, "structure": {"about": "As relaxed above. The first 54 atoms are the film's.", "cell_in_the_plane_A": [[4.587, 0.0], [0.0, 5.458]], "symbols": "O O Ti Ti O O O O Ti Ti O O O O Ti Ti O O O O Ti Ti O O O O Ti Ti O O O O Ti Ti O O O O Ti Ti O O O O Ti Ti O O O O Ti Ti O O Rh Rh Rh Rh Rh Rh Rh Rh Rh Rh Rh Rh Rh Rh Rh Rh Rh Rh Rh Rh", "positions_A": "1.27 0.63 37.84; 0.94 3.36 37.84; 0.18 1.93 37.04; 2.02 4.66 37.04; 3.16 2.99 36.39; 3.64 0.26 36.39; 1.34 4.52 35.36; 0.87 1.79 35.37; 4.42 0.19 34.69; 2.37 2.92 34.69; 3.15 1.39 33.89; 3.65 4.12 33.89; 1.37 2.92 32.93; 0.84 0.19 32.93; 0.02 4.14 32.14; 2.19 1.41 32.14; 3.15 5.26 31.41; 3.65 2.53 31.41; 1.35 1.31 30.43; 0.86 4.04 30.43; -0.08 2.48 29.70; 2.29 5.20 29.70; 3.15 3.66 28.93; 3.65 0.93 28.93; 1.36 5.17 27.96; 0.85 2.44 27.96; -0.03 0.90 27.21; 2.23 3.63 27.19; 3.15 2.06 26.45; 3.65 4.79 26.45; 1.36 3.57 25.48; 0.86 0.84 25.48; -0.05 4.76 24.73; 2.26 2.01 24.73; 3.15 0.46 23.97; 3.65 3.19 23.98; 1.36 1.98 23.00; 0.85 4.70 23.00; -0.05 3.14 22.27; 2.26 0.41 22.23; 3.15 4.32 21.50; 3.66 1.59 21.50; 1.37 0.38 20.51; 0.85 3.11 20.52; -0.02 1.58 19.76; 2.23 4.26 19.76; 3.14 2.70 19.02; 3.68 -0.03 19.04; 1.38 4.26 18.03; 0.86 1.53 18.04; 4.52 5.30 17.37; 2.27 2.58 17.28; 3.23 1.12 16.67; 3.60 3.85 16.67; 0.45 1.18 6.00; 3.50 1.18 8.14; 4.24 2.54 10.33; 0.40 1.17 12.50; 3.45 1.17 14.67; 0.45 3.91 6.00; 3.50 3.91 8.14; 4.24 5.27 10.31; 0.40 3.91 12.50; 3.46 3.90 14.66; 2.75 2.54 6.00; 1.20 2.54 8.14; 1.95 3.91 10.30; 2.69 2.54 12.50; 1.16 2.55 14.64; 2.75 5.27 6.00; 1.20 5.27 8.14; 1.95 1.18 10.29; 2.70 5.27 12.49; 1.16 5.27 14.63"}, "run_times": ["structure search with the learned potential PET-MAD and D3 (74 atoms): 78 s on 16 vCPUs (AMD EPYC).", "r²SCAN+rVV10 relaxation of the stack in our DFT code (74 atoms): 903 s on 16 vCPUs (AMD EPYC).", "r²SCAN+rVV10 gating of the stack with frozen ions in our DFT code (74 atoms): 361 s on 16 vCPUs (AMD EPYC).", "r²SCAN+rVV10 gating of the stack with relaxed ions in our DFT code (74 atoms): 3,959 s on 32 vCPUs (AMD EPYC).", "r²SCAN+rVV10 dielectric response of the bulk crystal in our DFT code (6 atoms): 30 s on 16 vCPUs (Intel Xeon)."]}